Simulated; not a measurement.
{"molecule": "InMe2Ph", "what": "The cross section and rate for the ionisation of dimethyl(phenyl)indium by electrons, with its polarisability, in the gas", "formula": "C8H11In", "ligands": {"Me": "methyl", "Ph": "phenyl"}, "about": "Each species is calculated as one molecule in vacuum, in its lowest form found. Molecules are chosen to fill series, and some have never been made.", "series": ["The ions of MMe2Ph, in the gas", "The ions of InPhX2, in the gas", "The ions of InMe2X, in the gas"], "method": {"structure": "The lowest form found of the neutral, a singlet, from starts that the learned potential OrbMol-v2 proposed. It was relaxed in ωB97X-D3(BJ), in PySCF.", "cross_section": "The binary-encounter-Bethe (BEB) model of Kim and Rudd (Phys. Rev. A 50, 3954), a formula with no fitted constant, on the binding and kinetic energies of Hartree–Fock orbitals from PySCF 2.15.1. Those are in def2-TZVP. The level with the largest share (100%) of the orbital that ωB97X-D3(BJ)'s ion lacks is moved to ωB97M-V's vertical ionisation energy, as is any that lies above that, and the others keep Hartree–Fock's energies, which are often too deep. The rates depend strongly on those levels, so they're rougher than the peak. It's the total over all the ions that a collision gives, but leaves out excitation followed by autoionisation. Orbitals of like energies are listed together. Atoms beyond Ne have that basis uncontracted, and SBKJC core potentials, after Huo and Kim (Chem. Phys. Lett. 319, 576). Ionisation from those cores is left out.", "on_G₀W₀'s_levels": "The same sum, on ωB97X-D3(BJ)'s orbitals in that basis, with their binding energies from PySCF's G₀W₀ (density-fitted, by analytic continuation), and with no level moved. Each estimates a band of the photoelectron spectrum, without spin–orbit coupling, though beyond about 20 eV a real band often breaks up into satellites. Levels that DFT puts deeper than 40 eV only keep DFT's energies, and are marked so. A level's make-up is Löwdin's, in the free atoms' orbitals.", "dipole_and_polarisability": "ωB97M-V without its VV10 term, in PySCF, with all electrons in x2c-TZVPPall and diffuse functions. The polarisability is the electronic part alone, from the dipole in small static fields."}, "checks_against_measurements": ["On 13 measured peak cross sections of main-group molecules (etchants, CO2 and halides of Si, Ga, Ge and Sn), BEB on Hartree–Fock's levels is off by a mean of 1.54 Å² (20.6%), and it misses the limits that were set beforehand (20% in values, 50% in their differences, and 85% of those with the right sign). Its mean signed error is -9.8%, and its largest is 3.71 Å². Its differences between related molecules are 38% off, and 10 of the 11 that are clearly not zero have the right sign. On those 13, BEB on G₀W₀'s levels is off by 22.7%, and misses the limits too. On 7 more (alcohols, oxides of nitrogen and C2H2), which are too few to judge, the two are off by 12.5% and 20.6%, or 16.1% and 19.5% with a rough value for SiMe4.", "The rates, and the cross sections away from the peak, aren't checked.", "On 240 measured photoelectron bands up to 20 eV, of 50 small closed-shell molecules with no metal (matched in order), G₀W₀ is off by a mean of 0.24 eV (1.6%) and at most 1.0 eV, which passes the limit of 3% that was set beforehand. On 58 measured first bands of closed shells, many with heavy atoms, G₀W₀ is off by a mean of 0.15 eV (1.3%) and at most 0.5 eV, which passes the limit of 3% that was set beforehand. Radicals' aren't checked.", "On 16 measured polarisabilities (of hydrides, halides, three metallocenes and OsO4), ωB97M-V is off by a mean of 0.31 Å³ (3.6%), which passes the limit of 6% that was set beforehand, as do its trends. It had no case like this one, so this counts as unchecked."], "vertical_ionisation_energy_eV": {"ωB97M-V": 8.88, "PBE0-D3(BJ)": 8.59, "r²SCAN-D4": 8.38, "B2GP-PLYP-D3(BJ)": 8.79, "CCSD(T)": 9.02}, "Hartree–Fock_orbitals_[binding_eV,kinetic_eV,electrons]": [[9.0, 27.5, 4, "moved to the ionisation energy"], [9.9, 31.5, 2], [9.9, 37.6, 2], [13.1, 37.4, 2], [13.2, 29.8, 2], [13.4, 23.6, 2], [14.5, 25.9, 8], [15.1, 30.6, 2], [15.7, 32.1, 2], [16.6, 39.6, 2], [16.8, 34.0, 2], [18.7, 26.0, 2], [21.9, 39.7, 4], [24.4, 41.3, 4], [27.0, 68.7, 4], [27.3, 122.0, 4], [27.6, 92.7, 4], [27.6, 104.4, 2], [30.9, 39.3, 2], [96.7, 89.6, 6], [144.0, 59.7, 2], [305.3, 435.9, 16]], "BEB_cross_section_Å²": {"10 eV": 0.451, "12 eV": 1.76, "15 eV": 3.94, "20 eV": 8.81, "30 eV": 15.7, "50 eV": 21.5, "70 eV": 22.7, "100 eV": 22.1, "200 eV": 17.6, "500 eV": 10.4, "1000 eV": 6.37}, "its_peak": {"eV": 74, "Å²": 22.7}, "BEB_rate_coefficient_for_Maxwellian_electrons_m³_per_s": {"kT = 2 eV": {"value": 8.4e-16, "with_the_methods'_highest_and_lowest_ionisation_energies": [7.9e-16, 1.1e-15]}, "kT = 3 eV": {"value": 5.8e-15, "with_the_methods'_highest_and_lowest_ionisation_energies": [5.6e-15, 6.7e-15]}, "kT = 5 eV": {"value": 3.4e-14, "with_the_methods'_highest_and_lowest_ionisation_energies": [3.3e-14, 3.7e-14]}, "kT = 10 eV": {"value": 1.6e-13, "with_the_methods'_highest_and_lowest_ionisation_energies": [1.6e-13, 1.7e-13]}}, "on_G₀W₀'s_levels": {"G₀W₀_levels_[binding_eV,kinetic_eV,electrons,make-up]": [[9.0, 29.7, 4, "98% C 2p"], [9.1, 39.2, 2, "72% C 2p"], [9.4, 32.8, 2, "77% C 2p"], [11.9, 38.1, 2, "69% C 2p, 29% H 1s"], [12.3, 25.3, 2, "94% C 2p"], [12.4, 32.8, 2, "64% C 2p"], [13.7, 26.2, 8, "59% C 2p, 36% H 1s"], [13.8, 29.9, 2, "65% C 2p"], [14.2, 33.0, 2, "71% C 2p, 25% H 1s"], [14.6, 39.9, 2, "95% C 2p"], [15.2, 35.1, 2, "42% C 2p, 37% H 1s"], [16.9, 26.4, 2, "62% C 2p, 26% H 1s"], [19.1, 40.6, 4, "52% C 2p, 30% C 2s"], [21.4, 46.1, 4, "43% C 2s, 35% H 1s"], [23.0, 84.6, 2, "52% In 4d, 26% C 2s"], [23.4, 52.8, 2, "51% C 2s, 23% C 2p"], [23.7, 97.5, 4, "74% In 4d"], [23.8, 82.4, 2, "53% In 4d, 28% C 2s"], [23.8, 120.7, 4, "99% In 4d"], [26.0, 39.9, 2, "71% C 2s"], [84.5, 89.9, 6, "100% In 4p", "DFT's"], [127.7, 60.5, 2, "98% In 4s", "DFT's"], [279.4, 435.5, 16, "99% C 1s", "DFT's"]], "BEB_cross_section_Å²": {"10 eV": 0.578, "12 eV": 1.92, "15 eV": 4.84, "20 eV": 10.4, "30 eV": 18.3, "50 eV": 24.5, "70 eV": 25.7, "100 eV": 24.8, "200 eV": 19.6, "500 eV": 11.6, "1000 eV": 7.05}, "its_peak": {"eV": 71, "Å²": 25.7}, "BEB_rate_coefficient_for_Maxwellian_electrons_m³_per_s": {"kT = 2 eV": 9.8e-16, "kT = 3 eV": 6.9e-15, "kT = 5 eV": 4e-14, "kT = 10 eV": 1.9e-13}, "agreement": "Its first level, at 8.99 eV, is 1% above ωB97M-V's vertical ionisation energy without its spin–orbit shift. Its peak is 13% above that on Hartree–Fock's levels, and its rate at kT = 3 eV is 18% above theirs."}, "in_ωB97M-V": {"dipole_moment_D": 0.26, "mean_polarisability_Å³": 19.9}, "atoms_in_ωB97X-D3(BJ)_Å": "In 0.000 0.000 0.000; C 1.383 0.529 -1.555; H 1.429 -0.263 -2.319; H 2.398 0.703 -1.169; H 1.046 1.450 -2.058; C 0.386 0.183 2.104; H -0.158 1.052 2.509; H 0.030 -0.708 2.645; H 1.456 0.321 2.321; C -2.253 -0.881 -1.955; C -3.504 -1.362 -2.350; C -4.450 -1.717 -1.386; C -4.140 -1.588 -0.030; C -2.887 -1.105 0.355; C -1.918 -0.741 -0.596; H -1.524 -0.609 -2.727; H -3.743 -1.462 -3.414; H -5.430 -2.095 -1.691; H -4.879 -1.865 0.729; H -2.663 -1.010 1.424", "run_times": ["ωB97X-D3(BJ) relaxations of a neutral species, with its vibrations, and its single points in four functionals and with spin–orbit coupling, and its ions at that structure, its Hartree–Fock orbitals and its dipole in small fields, in PySCF (20 atoms): 1,242 s on 8 vCPUs (AMD EPYC).", "ωB97X-D3(BJ) single points of a neutral and its cation, with the neutral's Hartree–Fock orbitals and G0W0 levels, in PySCF (20 atoms): 173 s on 8 vCPUs (AMD EPYC)."]}